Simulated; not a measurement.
{"formula": "Ge7Si9", "space_group": "P1", "property": "refractive index and optical absorption", "method": {"name": "r²SCAN by independent particles, moved to HSE06's gap, without excitons, local fields, phonons or spin–orbit coupling", "program": "dft", "known_error": "In our tests on 54 crystals with direct gaps over 1.2 eV, it missed the refractive index measured below the gap by 3% on average, while Abbe numbers were about a quarter too high, and absorption near the edge was often only half the measured."}, "notes": ["The onsets share the error of HSE06's gap. In our tests on 150 semiconductors to which it gave 1 to 4 eV, HSE06 missed the measured gap by 0.3 eV on average, and was up to about 1 eV too narrow in ionic ones."], "caution": "Some of these results are doubtful; see the notes after them.", "values": {"refractive_index_at_long_wavelengths": 3.5, "electronic_permittivity": 12.2, "refractive_index_at_589_nm": 4.1, "refractive_index_at_589_nm_by_polarisation": {"at 4° from a": 4.09, "along b": 4.09, "nearly perpendicular to the ab plane": 4.12}, "birefringence_at_long_wavelengths": 0.008, "birefringence_at_589_nm": 0.033, "abbe_number": null, "onset_of_direct_absorption_at_1_per_μm_eV": 2.35, "onset_above_band_gap_eV": 1.31, "onset_of_direct_absorption_at_10_per_μm_eV": 2.69, "direct_absorption_at_589_nm_per_μm": 0.35, "efficiency_of_an_ideal_solar_cell_0.5_μm_thick_by_direct_absorption_percent": 8.6}, "structure": {"cell": {"a": 5.534, "b": 7.828, "c": 15.657, "alpha": 90, "beta": 90.01, "gamma": 90}, "sites": [["Ge", "1a", 0, 0, 0], ["Ge", "1a", 0.0008, 0.4954, 0], ["Ge", "1a", 0.0038, 0.9988, 0.4995], ["Ge", "1a", 0.0081, 0.4955, 0.7524], ["Ge", "1a", 0.2552, 0.0024, 0.1283], ["Ge", "1a", 0.2546, 0.493, 0.1284], ["Ge", "1a", 0.2577, 0.4944, 0.6245], ["Ge", "1a", 0.5009, 0.7491, 0.8777], ["Ge", "1a", 0.506, 0.7523, 0.6238], ["Ge", "1a", 0.5087, 0.7475, 0.1265], ["Ge", "1a", 0.7495, 0.2432, 0.7512], ["Ge", "1a", 0.7615, 0.7475, 0.2543], ["Ge", "1a", 0.7608, 0.7522, 0.7512], ["Ge", "1a", 0.9979, 0.4968, 0.4981], ["Si", "1a", 0.0063, 0.0016, 0.2539], ["Si", "1a", 0.0068, 0.4938, 0.2538], ["Si", "1a", 0.0131, 1.0001, 0.7509], ["Si", "1a", 0.2525, 0.0011, 0.6259], ["Si", "1a", 0.2526, 0.0014, 0.8754], ["Si", "1a", 0.2579, 0.4942, 0.8767], ["Si", "1a", 0.2584, 0.4962, 0.375], ["Si", "1a", 0.259, 0.9993, 0.375], ["Si", "1a", 0.4992, 0.748, 0.3766], ["Si", "1a", 0.5001, 0.2464, 0.8777], ["Si", "1a", 0.5043, 0.2475, 0.3753], ["Si", "1a", 0.505, 0.2435, 0.6236], ["Si", "1a", 0.5134, 0.2479, 0.1279], ["Si", "1a", 0.7453, 0.2475, 0.0013], ["Si", "1a", 0.7474, 0.2462, 0.4994], ["Si", "1a", 0.751, 0.7492, 0.498], ["Si", "1a", 0.7573, 0.2479, 0.2528], ["Si", "1a", 0.7553, 0.7478, 0.0013]], "relaxed_in": "r²SCAN", "starting_structure": "a calculated one from the Open Quantum Materials Database"}, "ground_state": {"method": "r²SCAN", "program": "dft", "energy_above_hull_meV_per_atom": 8, "magnetic_order": "none"}, "notes_on_the_results": {"notes": ["Every transition is moved up by 0.33 eV, which makes the least direct gap 1.11 eV, as in HSE06. The band gap in HSE06 is 1.05 eV, and without phonons nothing is absorbed between the two.", "The transition across r²SCAN's least direct gap, at Γ, is weak: its Kane energy 2|p|²/m is 0.02 eV, as a mean over polarisations. That is summed over the 2 transitions within about 0.03 eV of the lowest. The first transition at that point whose mean Kane energy is 1 eV or more lies 1.29 eV higher.", "Direct absorption that is under 1 per μm, but can still matter in a thick piece, begins at the least direct gap of 1.11 eV.", "Some polarisation reaches 1 per μm at 2.25 eV, and at 2.47 eV all of them do, a spread of 0.22 eV. The first polarisation lies along c and the last at 29° from a, 89° apart.", "Up to 8 eV, the mean ε₂, smoothed by 0.1 eV, has a peak of 39 at 4.4 eV.", "Light of 589 nm lies above the direct gap, so the index there is the real part of a complex one, which we haven't tested and which can change fast with the wavelength. The mean index rises by 0.8007 from 656 to 486 nm, for an Abbe number of 3.9, which doesn't count, since the crystal absorbs at or near those wavelengths.", "Sunlight (AM1.5G) offers 45.8 mA/cm² above the band gap of 1.05 eV, of which a film 500 nm thick on a mirror, with no reflection at its front, absorbs 13.0 by direct transitions. With only the radiative loss of a perfect absorber with that gap, a film's efficiency would be 8.6%.", "Spin–orbit coupling, which is left out, narrows the band gap by 0.05 eV, and may move the onsets by as much.", "The remaining notes are on the crystal's structure and ground state.", "At its size, the gap in r²SCAN is typically 20 to 40% too narrow, by our tests, and can be under half the real one."]}, "run_times": {"this_property": ["HSE06 single point with band energies (32 atoms, 18 k-points, bands at 6 k-points): 64 s on 32 vCPUs (AMD EPYC).", "r²SCAN single point with independent-particle optics (32 atoms, 60 k-points, 30-point k-mesh for the optics, 262 bands, k·p interpolation between the k-points): 1.9 min on 16 vCPUs (AMD EPYC).", "r²SCAN single point with independent-particle optics (32 atoms, 60 k-points, 1 k-point for the optics, 45 empty bands): 65 s on 16 vCPUs (AMD EPYC).", "Together these used 82 vCPU-minutes."]}}